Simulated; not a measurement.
{"formula": "PuBr3", "space_group": "C2/m", "property": "a calculation that gave no result", "of": {"calculation": "the electrons' response", "settings": {"functional": "hse06"}}, "method": {"name": "the electrons' response in HSE06, for the crystal as relaxed in r²SCAN+rVV10", "program": "dft"}, "notes": ["The remaining notes are on the crystal's structure and ground state.", "A partly filled 5f shell has several states in r²SCAN, and a calculation can end in one that is up to 0.1 eV per atom above the lowest, with another gap and another ranking of the magnetic orders.", "r²SCAN puts the filled 5f levels of plutonium too high and the empty ones too low, so the real gap may be much wider than r²SCAN's, as it was by 1.5 to 2 eV in our tests of three dioxides.", "r²SCAN+rVV10 can choose the wrong magnetic order, or give one to a crystal that really has none."], "caution": "The crystal's structure or ground state is in some doubt; see the notes after the results.", "structure": {"cell": {"a": 12.681, "b": 4.083, "c": 9.132, "beta": 90.47}, "sites": [["Pu", "4i", 0.2405, 0, 0.2483], ["Br", "4i", 0.1454, 0, 0.5661], ["Br", "4i", 0.1461, 0, 0.9335], ["Br", "4i", 0.4211, 0, 0.7497]], "relaxed_in": "r²SCAN+rVV10", "starting_structure": "a calculated one from the Materials Project"}, "ground_state": {"method": "r²SCAN+rVV10", "program": "dft", "energy_above_hull_meV_per_atom": 0, "magnetic_order": "ferromagnetic", "kind_of_order_is_decided_in_this_method": false}, "notes_on_the_results": {"notes": ["The electrons, or their response, did not reach self-consistency.", "The remaining notes are on the crystal's structure and ground state.", "The ground state's moments on plutonium are the spins alone, without the orbital moments that spin–orbit coupling brings. The real moments on plutonium, and their order, may be quite different, or they may vanish.", "The magnetic order is undecided, since the lowest states are too close to rank with confidence.", "The gap depends on the order: in r²SCAN+rVV10 and on the same k-points, another state, with opposed spins and no net moment, has a gap that is 0.05 eV wider."]}, "run_times": {"this_calculation": ["HSE06 single point (8 atoms, 40 k-points, spin-polarised): 12 min on 16 vCPUs (Intel Xeon).", "HSE06 DFPT permittivity and Born charges with their ground state, stopped by an error, 2 runs (8 atoms, 40 k-points, spin-polarised): 16 to 21 min each on 32 vCPUs.", "Together these used 23 vCPU-hours."]}}